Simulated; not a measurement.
{"formula": "Ag2FeSn3Se8", "space_group": "R-3m", "property": "band gap", "method": {"name": "HSE06, without phonons or spin–orbit coupling", "program": "dft", "known_error": "In our tests on 44 magnetic insulators of 3d metals, HSE06 missed the measured gap, mostly an edge of absorption, by 0.7 eV on average, and was usually too wide."}, "notes": ["Whether the gap is direct is judged in the zone of the magnetic cell, which is twice as large as the crystal's primitive cell and folds its bands.", "HSE06 can open a false gap in a magnetic chalcogenide, pnictide or intermetallic compound of V, Cr, Fe, Co or Ni that is really a metal, or make a real gap far too wide: in one of our tests three times the measured one.", "HSE06 with spin–orbit coupling isn't set up here for magnets.", "Spin–orbit coupling, which is left out, may change this gap.", "The remaining notes are on the crystal's structure and ground state.", "Without a U, r²SCAN can turn an insulating sulfide or selenide with moments into a metal, as r²SCAN did GaV₄S₈ in our tests, though most such metals had no gap in HSE06 either.", "r²SCAN can give a metal moments that are too large, or that the real one lacks, and can choose the wrong order."], "caution": "The crystal's structure or ground state is in some doubt; see the notes after the results.", "values": {"band_gap_eV": 0.21, "gap_type": "indirect", "least_direct_gap_eV": 0.32, "band_gap_with_spin_orbit_eV": null}, "structure": {"cell": {"a": 7.974, "c": 19.186}, "sites": [["Ag", "6c", 0, 0, 0.3896], ["Fe", "3a", 0, 0, 0], ["Sn", "9d", 0.5, 0, 0.5], ["Se", "6c", 0, 0, 0.2475], ["Se", "18h", 0.1503, 0.8497, 0.0832]], "relaxed_in": "r²SCAN", "starting_structure": "a calculated one, made by putting other elements into a structure from the Materials Project or the Crystallography Open Database and relaxing it with the learned potential PET-OMat"}, "ground_state": {"method": "r²SCAN", "program": "dft", "energy_above_hull_meV_per_atom": 12, "band_gap_eV": 0.0, "band_gap_with_spin_orbit_eV": 0.0, "magnetic_order": "antiferromagnetic"}, "notes_on_the_results": {"notes": ["The remaining notes are on the crystal's structure and ground state.", "In its magnetic order, a distortion shifts atoms by up to 0.02 Å, which is averaged out in the structure that is given.", "Spin–orbit coupling takes the ground state's density of states at the Fermi level from 0.08 to 0.28 per eV per atom."]}, "run_times": {"this_property": ["HSE06 single point with band energies, 2 runs (28 atoms, 15 k-points, spin-polarised): 2.1 min (bands at 6 k-points) and 2.3 min (bands at 5 k-points) on 32 vCPUs (AMD EPYC).", "PBEsol+U single point, 2 runs (28 atoms, 4 k-points, spin-polarised): 16 to 25 s each on 4 vCPUs (AMD EPYC).", "PBEsol+U search for the lowest filling of the orbitals (28 atoms, 4 k-points, spin-polarised, light settings): 97 s on 16 vCPUs (AMD EPYC).", "HSE06 single point with band energies (28 atoms, 15 k-points, bands at 6 k-points, spin-polarised): 17 min on 32 vCPUs (AMD EPYC).", "Together these used 12 vCPU-hours."]}}